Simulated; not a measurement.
{"formula": "Rb6Au2OF", "space_group": "R-3m", "property": "Bader charges", "method": {"name": "r²SCAN+rVV10, with Bader's analysis of the density", "program": "our DFT code", "known_error": "In our tests on over 100 crystals, our DFT code's and VASP's mean charges of an element differed by 0.01 e in the median, and by about 0.3 e at most, in perchlorates, where our DFT code's match a calculation with all the electrons."}, "notes": ["A Bader charge is not an oxidation state: in a salt it's usually smaller, and in an alloy it also counts how the atoms share the space.", "Our own script averages the atoms' charges, and gives any maximum of the density on a bond between two like atoms of a non-metal or metalloid to those atoms.", "Electrons between the atoms, as in an electride, count as an atom's unless the density has a maximum there.", "The values leave out spin–orbit coupling."], "structure": {"cell": {"a": 7.596, "c": 38.626}, "sites": [["Rb", "18h", 0.1617, 0.8383, 0.459], ["Rb", "18h", 0.1638, 0.8362, 0.0403], ["Au", "6c", 0, 0, 0.1252], ["Au", "6c", 0, 0, 0.2931], ["O", "3a", 0, 0, 0], ["O", "3b", 0, 0, 0.5], ["F", "6c", 0, 0, 0.4143]], "relaxed_in": "r²SCAN+rVV10", "starting_structure": "a calculated one from the Alexandria database"}, "values": {"mean_charges_e": {"Rb": 0.75, "Au": -1.06, "O": -1.47, "F": -0.89}, "mean_basin_volumes_Å3": {"Rb": 29.3, "Au": 55.5, "O": 18.5, "F": 16.2}}, "ground_state": {"method": "r²SCAN+rVV10", "program": "our DFT code", "energy_above_hull_meV_per_atom": 18, "magnetic_order": "none"}, "run_times": {"this_property": ["Our DFT code, r²SCAN+rVV10 single point with Bader charges (20 atoms, 196 k-points): 37 s on 16 vCPUs (Intel Xeon)."]}}